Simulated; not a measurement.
{"formula": "ZnPtF6", "space_group": "R-3", "property": "point defect", "of": {"defect": "interstitial F"}, "method": {"name": "HSE06 supercell at one k-point, with the atoms held where r²SCAN left them after a search in PBEsol, and corrected for its size", "program": "VASP 6.6.1, with our DFT code for the band gap and the permittivities, and pydefect 0.10.1 for the correction", "known_error": "This sort of defect wasn't checked systematically, but donors' levels deeper than 0.1 eV were 0.3 eV from measured ones on average, and anion vacancies' 0.5 eV; it binds localised holes less deeply than our study in r²SCAN, by up to 2 eV in the widest gaps."}, "notes": ["Charges from +1 to −1 were calculated, in a supercell of 64 atoms whose images lie 9.9 Å apart. There, at one k-point, VASP relaxed ten defect structures with PBEsol, and then, with r²SCAN, the best at each charge that the defect held. A relaxation stops, often at its first step in the second functional, once it is predicted to gain under 4 meV more in the first or 8 meV in the second, and that gain is counted. One that runs out of steps may have up to 50 meV left. The size correction (after Kumagai and Oba) uses a static permittivity of 5.3 to 6.1 by axis.", "Each charge's spin was chosen in PBEsol, at a k-point that splits degenerate levels, so a higher one may be the true one. Only a few of its possible places were calculated, so a lower one may have been missed. Only the nearest neighbours are listed, so longer bonds may be left out.", "In such a compound of Pt, HSE06's gap may be too wide as well as too narrow, and the levels' depths err with it.", "The remaining notes are on the crystal's structure and ground state.", "In our tests on compounds of Rh, Ir, Pd, Pt or Au with oxygen or a halogen, the gap in r²SCAN was typically 30 to 50% narrower than HSE06's, which may itself be too wide.", "With spin–orbit coupling a gap in r²SCAN is usually too narrow, so it needn't be nearer the real one than the gap without."], "caution": "Some of these results are doubtful; see the notes after them.", "structure": {"cell": {"a": 4.971, "c": 13.79}, "sites": [["Zn", "3a", 0, 0, 0], ["Pt", "3b", 0, 0, 0.5], ["F", "18f", 0.0084, 0.3556, 0.2488]], "relaxed_in": "r²SCAN", "starting_structure": "a measured one from the Crystallography Open Database"}, "values": {"host_band_gap_eV": 4.36, "stable_charges": [0, -1], "further_charges_may_be_stable": true, "transition_levels": [{"charges": "0/-1", "above_valence_band_eV": 1.82, "below_conduction_band_eV": 2.55}]}, "ground_state": {"method": "r²SCAN", "program": "our DFT code", "energy_above_hull_meV_per_atom": 0, "magnetic_order": "none"}, "notes_on_the_results": {"notes": ["VASP then ran HSE06 on three of the defect's structures and on the perfect cell, with the atoms held. Those are the states that were stable in r²SCAN or might become so, and the hybrid hasn't tested any other charge. The valence-band top is the perfect cell's highest level, moved by r²SCAN's step from its k-point to the true top, and the gap of 4.4 eV is HSE06's by our DFT code. These values leave out spin–orbit coupling, which narrows the ground state's gap by 0.11 eV.", "As the Fermi level rises through the gap, the defect's charge goes from 0 to −1. (0/−1) lies 1.82 eV above the valence-band top and 2.55 eV below the conduction-band bottom. No positive state was found to be stable in the gap (but no starting structure put a second hole into the first one's distortion).", "Counting from the valence-band top, the study from r²SCAN's energies, in the same gap, has (0/−1) at 2.46 eV.", "At a charge of −1, it has 1 Zn at 1.88 Å, and one F atom has moved 1.1 Å away from it. At a charge of 0, with one unpaired electron and 65% of the atoms' spin on one F, it has 1 Zn at 2.00 Å and 3 F at 2.04 to 2.38 Å, and one F atom has moved 0.9 Å away from it.", "At a charge of 0, HSE06 leaves a force of 1.5 eV/Å, net of any in the perfect cell, on an atom, so that state might gain up to some tenths of an eV by relaxing. The study in r²SCAN traps a hole 2.46 eV from the valence-band top, at a charge of 0. Methods can differ by half an eV or more on such a carrier, even on one structure."]}, "run_times": {"this_property": ["Our DFT code, r²SCAN single point (8 atoms, 98 k-points): 3 s on 4 vCPUs (Intel Xeon).", "Our DFT code, HSE06 single point with band energies (8 atoms, 98 k-points, bands at 1 k-point): 16 s on 16 vCPUs (Intel Xeon).", "Our DFT code, r²SCAN single point with band energies (8 atoms, 6×6×6 k-mesh, bands at 4 k-points): 5 s on 4 vCPUs (Intel Xeon).", "Our DFT code, r²SCAN DFPT Γ-point phonons, permittivity and Born charges with their ground state (8 atoms, 196 k-points): 1.9 min on 16 vCPUs (Intel Xeon).", "pydefect, finite-size charge corrections, 18 runs: 2 to 3 s each on 4 vCPUs (AMD EPYC), summing to 41 s.", "Its runs, timed or not, include those on the perfect crystal, and the semilocal search for the defect's structures."]}}